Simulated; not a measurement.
{"formula": "K3Fe(CN)6", "space_group": "P2_1/c", "property": "magnetic ground state among collinear orders", "method": {"name": "r²SCAN", "program": "dft", "known_error": "On insulators without a U in our tests, it told rightly whether a magnet has a net moment or is an antiferromagnet in 124 of 135, missed measured ordered moments by 0.4 μB on average, and gave an order to 9 of 22 that really have none. Its competing phases and elements may have used one too. Put on one zero, their energies agreed within 0.13 meV per atom in nine of ten, but about one magnetic run in fifty ended in another state."}, "notes": ["The moments are spins alone, and a site's is that within a sphere whose radius is about 0.4 of its atom's shortest bond.", "This is the lowest state found from seven collinear starts."], "caution": "Some of these results are doubtful; see the notes after them.", "values": {"magnetic_order": "ferromagnetic", "kind_of_order_is_decided_in_this_method": false, "net_moment_μB_per_formula_unit": 1.0, "magnetisation_T": 0.04, "site_moments_μB": {"Fe": 0.88}}, "structure": {"cell": {"a": 7.063, "b": 10.373, "c": 8.297, "beta": 106.69}, "sites": [["K", "2a", 0, 0, 0], ["K", "4e", 0.4982, 0.2307, 0.8791], ["Fe", "2c", 0, 0, 0.5], ["C", "4e", 0.1209, 0.1665, 0.5342], ["C", "4e", 0.1875, 0.5511, 0.2065], ["C", "4e", 0.185, 0.5578, 0.8858], ["N", "4e", 0.2006, 0.234, 0.0561], ["N", "4e", 0.2984, 0.5814, 0.3341], ["N", "4e", 0.2956, 0.5921, 0.8141]], "relaxed_in": "r²SCAN", "starting_structure": "a measured one from the Crystallography Open Database"}, "ground_state": {"method": "r²SCAN", "program": "dft", "energy_above_hull_meV_per_atom": 118}, "notes_on_the_results": {"notes": ["The lowest orders that were compared lie within 1 meV per magnetic atom of each other, so in this method the crystal would order only below about 10 K, if at all, unless other pairs of spins couple more strongly.", "The magnetic order is undecided, since the lowest states are too close to rank with confidence. One of them has opposed spins and no net moment, and the values are for another.", "Without a U, the gap in r²SCAN of a compound with moments on an open d shell can be several times too narrow."]}}